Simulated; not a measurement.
{"formula": "ZrNb6Cl18", "space_group": "R-3", "property": "spin–orbit splittings at the band edges", "method": {"name": "r²SCAN with spin–orbit coupling", "program": "dft", "known_error": "In our tests on 11 semiconductors with no atom heavier than tellurium, r²SCAN's split-off energies were typically 5% under the measured ones (in Carrier and Wei, arXiv:cond-mat/0403409), while its gaps are usually too narrow, and its spin splittings have had only one test against measurement (Sakano et al., arXiv:1205.3005)."}, "notes": ["The bands, and so the gap, were made self-consistent with spin–orbit coupling, with no atom moved.", "The crystal has an inversion, which with time reversal keeps every level twofold, so no band's spins are split.", "Coordinates of k are in the reciprocal axes of the conventional cell."], "caution": "The crystal's structure or ground state is in some doubt; see the notes after the results.", "values": {"r²SCAN_gap_without_the_coupling_eV": 0.88, "r²SCAN_gap_with_the_coupling_eV": 0.87, "valence_top_at": "zone-boundary point k = (0, 0, 1.5)", "conduction_bottom_at": "zone-boundary point k = (0.5, 0, 0.5)", "valence_spin_splitting_meV": 0, "valence_spin_splitting_coefficient_α_eV_Å": 0, "conduction_spin_splitting_meV": 0, "conduction_spin_splitting_coefficient_α_eV_Å": 0}, "structure": {"cell": {"a": 9.218, "c": 25.033}, "sites": [["Zr", "3a", 0, 0, 0], ["Nb", "18f", 0.0446, 0.1992, 0.5471], ["Cl", "18f", 0.0313, 0.2344, 0.9432], ["Cl", "18f", 0.0487, 0.2462, 0.1678], ["Cl", "18f", 0.0523, 0.2355, 0.3884]], "relaxed_in": "r²SCAN+rVV10", "starting_structure": "a guess, made by putting other elements into another crystal's structure, and relaxing or resizing it with learned potentials"}, "ground_state": {"method": "r²SCAN+rVV10", "program": "dft", "energy_above_hull_meV_per_atom": 0, "magnetic_order": "none"}, "notes_on_the_results": {"notes": ["Without the coupling, neither edge is a threefold level that lies clear of the other bands, so no split-off energy is given.", "The remaining notes are on the crystal's structure and ground state.", "At its size, the gap in r²SCAN+rVV10 is typically 20 to 40% too narrow, by our tests, and can be under half the real one."]}, "run_times": {"this_property": ["r²SCAN single point (25 atoms, 16 k-points): 26 s on 4 vCPUs (Intel Xeon).", "r²SCAN single point (25 atoms, 4×4×4 k-mesh): 10 s on 16 vCPUs (Intel Xeon).", "r²SCAN single point with band energies, 2 runs (25 atoms, 50 k-points): 16 s (bands at 10 k-points) and 28 s (bands at 40 k-points) on 16 vCPUs (Intel Xeon).", "r²SCAN+SOC single point with band energies (25 atoms, 3×3×3 k-mesh, with a search for the band edges over many further k-points): 25 s on 16 vCPUs (Intel Xeon).", "Together these used 23 vCPU-minutes."]}}